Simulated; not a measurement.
{"formula": "SnIrO4", "space_group": "Cmmm", "property": "optical response and colour of a metal", "method": {"name": "r²SCAN", "program": "dft", "known_error": "In our tests on 21 metals, its reflectance near 633 nm missed the measured one by 4 percentage points in the median, but by 19 to 28 in copper, TiN and AuAl₂, and in an earlier test by 38 in VN."}, "notes": ["The spectrum is that of independent particles, without local fields or spin–orbit coupling. The free electrons' damping isn't calculated, but taken as 0.1 eV. The transitions between bands are smeared by 0.1 eV, and their lifetimes, which would smooth peaks and dips, are left out.", "A reflectance is a flat surface's at normal incidence, and the colour is that of its mirror reflection in daylight. They and ε are means over polarisations. The film is free-standing and has that mean ε, and the sunlight is AM1.5G. The sphere is far smaller than the wavelength, and a value for a range is a mean over photon energy.", "These are the figures of the magnetic order that is given, and can change much with that order. The plasma energy and colour can be far off if the moments are false.", "The remaining notes are on the crystal's structure and ground state.", "Without a U, r²SCAN can turn an insulating oxide or halide with moments into a metal.", "The magnetic orders were compared without spin–orbit coupling, which is strong on Ir, and can change which is lowest.", "r²SCAN can give a metal moments that are too large, or that the real one lacks, and can choose the wrong order."], "caution": "Some of these results are doubtful; see the notes after them.", "values": {"unscreened_plasma_energy_of_free_electrons_eV": null, "polarisation_of_plasmon_and_onset": "none, as they are those of the mean ε", "lowest_plasmon_eV": null, "interband_onset_eV": null, "reflectance_percent": {"450 nm": 21, "550 nm": 18, "633 nm": 14, "650 nm": 13}, "permittivity_at_633_nm": {"ε1": 4.8, "ε2": 0.31}, "interband_ε2": {"0.5 eV": 13, "0.75 eV": 8.6, "1 eV": 3.2, "1.25 eV": 1.6, "1.5 eV": 0.85, "2 eV": 0.28, "3 eV": 3.1, "5 eV": 3.6}, "colour_CIELAB": {"L*": 49, "a*": -5, "b*": -8, "C*": 9}, "sunlight_absorbed_by_an_opaque_piece_percent": 79, "daylight_through_a_10_nm_film_percent": 89, "width_of_hyperbolic_range_eV": null, "absorption_of_a_small_sphere_in_water_um2_per_um3": {"400 to 700 nm": 3.9, "700 to 1350 nm": 8.8}, "mean_interband_ε2_from_800_to_2500_nm": 4.4}, "structure": {"cell": {"a": 6.562, "b": 6.565, "c": 3.196}, "sites": [["Sn", "2a", 0, 0, 0], ["Ir", "2c", 0.5, 0, 0.5], ["O", "4h", 0.1966, 0, 0.5], ["O", "4i", 0, 0.3161, 0]], "relaxed_in": "r²SCAN", "starting_structure": "a calculated one from the Open Quantum Materials Database"}, "ground_state": {"method": "r²SCAN", "program": "dft", "energy_above_hull_meV_per_atom": 94, "magnetic_order": "antiferromagnetic"}, "notes_on_the_results": {"notes": ["In this method it is a semimetal, whose few free carriers depend on how the Fermi level is smeared. Their plasma energy comes out about 1.0 eV (0.6 along a, 0.6 along b and 1.5 along c), which is too rough to count as a value, and the plasmon gets none either.", "Up to 8 eV, the mean ε₂ of the transitions between bands has local peaks of 3.1 at 3.0 eV and 6.7 at 6.5 eV. It is already over 1 at 0.3 eV, the lowest energy that is looked at, so no onset is given. But it falls under 1 higher up. Counting only energies below 5 eV, it stays there longest from 1.47 eV, and that stretch ends at 2.45 eV.", "At 633 nm, depending on the polarisation, it reflects 15% along a, 15% along b and 12% along c, a contrast of 4 points by the unrounded values.", "Between 0.5 and 5 eV, a small sphere of it in water absorbs with its most prominent peak at 1.02 eV, where its cross-section for each volume is 26 μm² per μm³ and ε is −3.1 + 2.0i for the polarisation that absorbs most. The sphere's plasmon needs ε₁ near −3.5 and a small ε₂.", "From 0.46 eV to 0.71 eV the crystal is hyperbolic: ε₁ is negative for one polarisation and positive for another, and in both larger in size than ε₂. The loss matters least at 0.64 eV, where ε is 10 + 7.8i along a, 7.6 + 4.4i along b and −21 + 9.8i along c. Its lower end is set by the negative ε₁, and just beyond it ε is −47 + 49i along c. Its upper end is set by the positive ε₁, and just beyond it ε is 14 + 15i at 38° from a.", "The order of its spins splits polarisations that the structure makes alike, so its contrast between polarisations and any hyperbolic range may owe something to that order, and aren't given as values.", "The remaining notes are on the crystal's structure and ground state.", "The crystal's relaxation began in space group P2/m with 6 atoms in the primitive cell, and ended within 0.03 Å of the higher symmetry of space group Cmmm.", "Spin–orbit coupling takes the ground state's density of states at the Fermi level from 0.14 to 0.25 per eV per atom."]}, "run_times": {"this_property": ["r²SCAN single point with independent-particle optics (12 atoms, 640 k-points, 320-point k-mesh for the optics, 111 bands, k·p interpolation between the k-points, spin-polarised): 38 s on 16 vCPUs (AMD EPYC)."]}}